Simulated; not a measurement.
{"formula": "CuV2S4", "space_group": "Fd-3m", "property": "relaxed structure and ground state", "method": {"name": "OFR2", "program": "VASP 6.6.1", "in_general": "The crystal is relaxed with density functional theory in VASP, a plane-wave PAW code, using OFR2, a meta-GGA functional that takes the density's Laplacian in place of the orbitals' kinetic energy, with spin. DFT starts from a learned potential's guess (PET-MAD or PET-OMat) where that lies near the starting structure, and from the starting structure too where the guess goes far. A few collinear magnetic orders are tried wherever a moment survives, and the relaxation keeps the starting symmetry unless such an order lowers it. All this is at 0 K, for perfectly ordered crystals, without zero-point energy, spin–orbit coupling, a Hubbard U or long-range dispersion forces. VASP gives the energies, forces and stresses, and our own optimiser moves the atoms and the cell, with the stress corrected for the finite cutoff. In our tests 14 of 17 magnets with up to four atoms gave a result, for 4 to 38 core-hours each, and most larger ones hadn't after three hours on 16 CPUs. Its stress missed its energy's slope by enough to move the volumes of elemental H, Mn and Fe by 4 to 5%, and its forces on Zr were noisy by up to 0.08 eV/Å. Two elements that it doesn't take here converged in it to energies that seem too low by over 0.1 eV per atom, and a compound could do the same.", "caveats": ["The ground state's runs didn't search the filling of the open d or f shell, so a state of lower energy, perhaps with a gap, may have been missed.", "In our tests this functional took one or more elements, which it isn't run on, to energies that seem too low by over 0.1 eV per atom. A compound could do the same."]}, "values": {"volume_Å3_per_atom": 16.63, "density_g_per_cm3": 4.19, "formation_energy_eV_per_atom": -0.901, "band_gap_eV": 0.0, "magnetic_order": "antiferromagnetic", "net_spin_moment_μB_per_formula_unit": 0.0, "largest_atomic_spin_moment_μB": 1.24}, "structure": {"origin_choice": 2, "cell": {"a": 9.765}, "sites": [["Cu", "8a", 0.125, 0.125, 0.125], ["V", "16d", 0.5, 0.5, 0.5], ["S", "32e", 0.2554, 0.2554, 0.2554]], "relaxed_in": "OFR2", "starting_structure": "a calculated one from the Materials Project", "before_relaxation": {"space_group": "Fd-3m", "origin_choice": 2, "cell": {"a": 9.872}, "sites": [["Cu", "8a", 0.125, 0.125, 0.125], ["V", "16d", 0.5, 0.5, 0.5], ["S", "32e", 0.2561, 0.2561, 0.2561]]}}, "notes_on_the_results": {"notes": ["Relaxed CuV₂S₄: space group Fd-3m, 14 atoms in the primitive cell, 16.63 Å³ per atom, 4.19 g/cm³", "Neighbours: Cu has 4 S at 2.21 Å [CuS₄ tetrahedron]. V has 6 S at 2.39 Å [VS₆ octahedron]. S has 1 Cu at 2.21 Å and 3 V at 2.39 Å. The shortest V–V distance is 3.45 Å.", "Formation energy: −0.901 eV per atom, from fcc Cu (space group Fm-3m), bcc V (space group Im-3m) and orthorhombic S₈ (space group Fddd).", "Magnetism: antiferromagnetic, with no net moment. Spins are opposed in 2/3 of the V–V pairs at 3.45 Å. The spins form alternating (100) layers, 2.4 Å apart. The moments within atomic spheres, whose radii are about 0.4 of each atom's shortest bond and so grow with it, are V ±1.24 μB.", "This is the lowest state found from seven collinear starts. On the structure relaxed from parallel spins, rougher runs with fewer k-points give the states these energies in meV per V, by the share of V–V pairs that are opposed: this order (2/3 at 3.46 Å and 2/3 at 6.00 Å), −1.4; parallel, 0; half at 3.46 Å and half at 6.00 Å, +4.6; 7/12 at 3.46 Å and half at 6.00 Å, +9.7. With each relaxed and with the full k-points, this state lies 5.8 meV per V below parallel spins. The list leaves out further states, from +10.4 up.", "This order strains the crystal by up to 1.1% and shifts atoms by up to 0.01 Å, which is averaged out in the structure above. Before that averaging, V has 6 S (4 at 2.38 and 2 at 2.41 Å).", "Band gap (OFR2): none, so it is a metal. The density of states at the Fermi level, averaged over about 0.1 eV, is 0.60 per eV per atom."]}, "run_times": {"this_calculation": ["VASP, OFR2 single point, 5 runs (14 atoms, light settings): from 2.6 min (5×5×5 k-mesh) to 7.3 min (5×5×5 k-mesh, spin-polarised) on 4 vCPUs (AMD EPYC), summing to 24 min.", "VASP, OFR2 single point, 7 runs (spin-polarised): from 2.8 min (14 atoms, 5×5×5 k-mesh, light settings) to 18 min (14 atoms, 6×6×6 k-mesh) on 16 vCPUs, summing to 65 min.", "The learned potential PET-OMat, finite-difference Hessian to precondition DFT's relaxation, 2 runs (14 atoms): 10 to 11 s each on 4 vCPUs (AMD EPYC).", "VASP, OFR2 relaxation, 2 runs (14 atoms, 5×5×5 k-mesh, spin-polarised, 3 steps): 9.2 to 14 min each on 16 vCPUs (AMD EPYC).", "VASP, OFR2 single point with band energies (14 atoms, 200 k-points, bands at 95 k-points, spin-polarised): 9.7 min on 16 vCPUs (AMD EPYC).", "Together these used 28 vCPU-hours."]}}